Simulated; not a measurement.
{"film": "amorphous Ga–Zn oxide (Ga:Zn = 1:2)", "defect": "one added H", "series": "Added H atoms in amorphous Ga–Zn oxide (Ga:Zn = 1:2), from site to site", "method": "Plane-wave PAW DFT in our DFT code, at the one k-point (¼, ¼, ¼) and at the film's own fixed lattice. r²SCAN found the structures, with the middle of a smooth cutoff at 330 eV in the searches and then at 540 eV. HSE06, DD-PBE0 and HISS are single points at those structures, at 510 eV. DD-PBE0 has 1/ε∞ = 0.302 of exact exchange, by the film's calculated ε∞, and HISS is a double range-separated hybrid. An even number of electrons was relaxed without spin, and then tested for a lower magnetic state in r²SCAN, but in the hybrids only at saddles with a narrow gap. \"HSE06, relaxed\" is no single point, but has each structure converged again in HSE06. At each charge DFT relaxed starting structures about the site, and for a full shell that stayed there a learned potential proposed more. The lowest form at the site was taken, which needn't be the lowest in the cell. Where hops were searched, it then settled, step by step, into any lower minimum that it reaches with its electrons kept, either over less than 0.2 eV or, if that minimum is no hop away, by a way no higher than its lowest hop. Values are for the settled form unless they say otherwise. H was searched throughout one sphere, of radius 3.5 Å about an O, so its forms lie at different places. At +1 it's a hydroxyl. At −1 it was searched as H⁻ on metal, and separately as a hydroxyl beside two electrons that metals trap within 4.2 Å of the H, and a level takes the lower of those in each method unless it says otherwise. That second search mostly began by drawing two metals together as the O between them made way. It had no learned potential, hops or settling, so how fast its form arises is unknown, and charge 0 wasn't started from it. A formation energy has the Fermi level at the conduction edge, counts O from ½O₂ and H from ½H₂ at rest, and has Kumagai and Oba's correction for a charge's images. A level (q/q′) is the Fermi level at which those charges tie. Levels are counted from the same method's conduction edge in the perfect cell, with its atoms at rest, so a negative one is in the gap and a positive one in the band. That edge is at Γ, from a 2×2×2 mesh. Electrons that spread over more than a quarter of the atoms are the band's, and give no value. Atoms' shares and charges, lengths and harmonic wavenumbers are r²SCAN's. A free energy adds the ideal gas and three modes for each atom that comes or goes, and no other change in the film's vibrations or edges. To see whether the glass itself had relaxed, each full shell's form was undone, with any missing O put back in the best of up to 25 holes. A form one hop away wasn't, and may include such a gain. It's the end of one of the lowest few hops, and others may end lower. In, Ga and Zn count as bonded to O within 2.65, 2.35 and 2.5 Å, and to H within 2.45, 2.2 and 2.25. A bond to O is broken or made if it passes that by 0.15 Å on both sides. Coordinates are in Å from the O, the vacant site, the H or the middle of two H.", "film's_making": "The film is modelled by 7 cubic, periodic and stoichiometric cells of 156 atoms, with no surface and no hydrogen of their own. A learned potential cooled each from a melt, at 30 K/ps from 1,900 to 700 K, at no pressure. Most compositions were cooled more slowly, but those like this one then tend to crystallise. 1 more of this film's cells was dropped for beginning to crystallise. r²SCAN relaxed the cells to zero pressure, though a cube keeps a shear stress of about 1 GPa, and aged them: it put a vacancy (neutral, and +2) or a proton at each O, or a hydride beside each metal atom, relaxed, undid that and relaxed again, and kept any form that was over 0.04 eV lower with no O–O or metal–metal bond. A wider search can still find lower ones. A sputtered or ALD film isn't made so, and its structure may differ.", "known_errors": "At 34 sites r²SCAN's search was repeated with twice the effort and another seed. Of their 60 forms, 49 kept their energy within 0.05 eV. Seven came out lower, by up to 0.4 eV (about 30% of r²SCAN's gap), and four higher, by up to 0.75. Forms in five compositions were relaxed again in cells eight times as large, in r²SCAN at the lower cutoff and with no new search. Some bare vacancies then gave their electrons to the band, and fell by 0.4 to 1.5 eV (30% of r²SCAN's gap or more), so the small cell can hold forms that a film wouldn't. They were all three neutral ones whose filled level lay within 0.3 eV of the conduction edge, three of 13 from there to 0.7, and seven of nine at +1 within 0.6, but none of 13 deeper forms. With electrons kept at the defect, 39 levels moved by 0.05 eV (root mean square; 4% of that gap), and 81 formation energies by 0.06, but 20 others, in which more than five atoms move over 0.5 Å, by 0.18 (15%). At the same structures, 16 r²SCAN levels differed in VASP by 0.04 eV, and 40 formation energies by 0.07 (root mean squares; 3 and 5% of the gap). From each method's conduction edge, 29 levels lay on average 0.57 eV higher in r²SCAN than in the RPA with G₀W₀'s edge, and 0.40 higher in HSE06 (19 and 14% of G₀W₀'s gap). DD-PBE0's and HISS's differed from the RPA's by 2 and 5% of it (root mean squares), though their gaps are 17% wider. Those tests were made before the hydroxyl was searched at −1. With about twice the starts its energy stayed within 0.05 eV at 17 of 24 sites, fell at six, by up to 0.3 eV (about 25% of r²SCAN's gap), and rose at one, by 0.4. A site then also starts from the whole cell's other minima, which lowered about one in eight, by a median of 0.3 eV and up to 1.2. Others may be missed by as much. In cells eight times as large, 20 forms with two electrons trapped beside one H were relaxed again too. Five of the nine whose filled level lay over r²SCAN's conduction edge or within 0.3 eV of it gave them to the band, but none of 11 deeper ones. With their electrons kept, their levels moved by 0.05 eV (root mean square; 3% of r²SCAN's gap). With the hydroxyl, 13 r²SCAN levels differed in VASP by 0.02 eV (2% of the gap), and 11 lay on average 0.57 eV over the RPA's, HSE06's 0.36 over, DD-PBE0's 0.04 under and HISS's 0.06 over (19, 12, 1 and 2% of G₀W₀'s gap). The correction for images puts its whole charge at the H, which by a model of two point charges lowers its level by about 0.02 eV.", "lab_check": "We found no measured thermodynamic level or formation energy of this defect in an amorphous film, so those and their trends with composition are unchecked. r²SCAN and HSE06 make H a shallow donor in crystalline ZnO, In₂O₃ and β-Ga₂O₃, as H or muonium is observed to be, while DD-PBE0 and HISS put its (+1/−1) level 0.3 eV under β-Ga₂O₃'s conduction edge. In dense amorphous InGaZnO₄ each method makes the lowest H⁺ stabler than the lowest H⁻ up to the conduction edge, in all eight cells, and in HSE06 no neutral atom was stable at any of 58 sites, as measured carriers and muons imply. A hydroxyl beside two trapped electrons, which was searched after that check, is stabler than the cell's lowest H⁺ at the edge in one of them in DD-PBE0 and HISS, and in none in r²SCAN or HSE06. With no bar set, H⁻'s filled level there (at the 50 or so sites where it stood out from the valence band) was on average 27% shallower in HSE06 than a measured state that grows with H but may be OH's, and 3 to 6% deeper in HISS and DD-PBE0. Five of hydrogen's harmonic wavenumbers in crystalline ZnO and In₂O₃ were 5.3% from measured ones in r²SCAN (root mean square, with the stretches' anharmonicity taken out), which just misses our bar of 5%. HSE06's gap of amorphous InGaZnO₄ is 21% under measured ones, and DD-PBE0's and HISS's are 8 to 9% over.", "cell": {"atoms": "Ga24 Zn48 O84", "side_Å": 12.56, "film's_density_g/cm³": 5.14}, "site": "cell 1, site 117, an O that was chosen at random, apart from its cell's others", "cell's_gap_eV": {"r²SCAN": 1.54, "HSE06": 2.8, "DD-PBE0": 4.03, "HISS": 3.71, "HSE06, relaxed": 2.83}, "calculated_static_permittivity_in_the_correction": 10.6, "charges": [{"charge": "+1", "starting_structures": "55, of which 12 went to another place or bonding", "hydrogen_is": "a hydroxyl", "hydrogen": [{"nearest_O_Å": 0.989, "next_O_Å": 1.73, "between_those_O_Å": 2.67, "nearest_O's_metals": "Ga at 1.88 Å (4 O), Zn at 1.99 Å (4 O)", "Bader_charge_e": 0.62}], "from_the_chosen_site_Å": 2.62, "film's_change": {"furthest_move": "O by 1.06 Å", "move_over_0.5_Å": "1 O and 1 Zn", "bonds_broken": "2 Zn–O"}, "atoms_within_3.5_Å_xyz": "H 0.00 0.00 0.00; O -0.34 -0.92 -0.09; O 0.15 1.69 -0.30; Ga 0.16 -1.52 -1.80; Zn -1.65 -1.08 1.40; Zn -0.60 1.29 -1.98; O 0.78 0.05 -2.55; Zn 1.45 -1.42 1.81; O -1.92 0.86 1.74; O 2.65 -1.06 0.35; Zn -0.65 2.59 1.20; O -0.24 -1.09 2.78; Ga 1.76 2.60 -0.48", "H's_wavenumbers_cm⁻¹": [3245, 1207, 827], "formation_energy_eV": {"r²SCAN": -0.62, "HSE06": -0.38, "DD-PBE0": 0.1, "HISS": -0.08, "HSE06, relaxed": -0.38}, "of_which_the_images'_correction_in_r²SCAN_eV": 0.12}, {"charge": "0", "searched_without": "any start from the hydroxyl beside trapped electrons, which with one electron may be a form too, and the lowest", "starting_structures": "2, of which 1 gave electrons to the conduction band", "hydrogen_is": "H on metal", "hydrogen": [{"nearest_O_Å": 2.492, "its_metals": "Zn at 1.73 Å (4 O), Zn at 1.92 Å (4 O)", "Bader_charge_e": -0.22}], "from_the_chosen_site_Å": 3.45, "film's_change": {"furthest_move": "Zn by 0.41 Å", "bonds_broken": "1 Zn–O"}, "formation_energy_eV": {"r²SCAN": 1.75, "HSE06": 2.21, "DD-PBE0": 2.3, "HISS": 2.43, "HSE06, relaxed": 2.13}}, {"charge": "−1", "searched_as": "H⁻ on metal", "starting_structures": "45, of which 9 went to another place or bonding and 3 gave electrons to the conduction band", "hydrogen_is": "H on metal", "hydrogen": [{"nearest_O_Å": 2.648, "its_metals": "Zn at 1.64 Å (3 O), Zn at 1.70 Å (4 O)", "Bader_charge_e": -0.42}], "from_the_chosen_site_Å": 3.17, "film's_change": {"furthest_move": "Zn by 0.83 Å", "move_over_0.5_Å": "1 Zn and 1 O", "bonds_broken": "2 Zn–O", "bonds_made": "1 Zn–O"}, "atoms_within_3.5_Å_xyz": "H 0.00 0.00 0.00; Zn -1.26 0.94 0.49; Zn 0.12 -1.64 0.41; O -1.49 -1.88 -1.12; O 1.26 -1.34 2.08; O 1.49 1.90 -1.50; O -2.75 0.36 -0.68; Zn -1.68 -0.19 -2.31; O -1.50 0.59 2.47; O 2.96 -0.29 -0.26; Ga 2.57 -0.20 1.58; O -0.85 2.74 1.03; O 1.52 -2.65 -0.58; Zn 0.21 -0.27 3.23; O 1.82 1.38 2.39; Ga -3.09 -1.48 -0.30", "H's_wavenumbers_cm⁻¹": [1593, 993, 647], "highest_filled_Kohn–Sham_level_with_over_8%_on_H,_where_near_or_over_the_valence_edge_eV": {"DD-PBE0": -3.74, "HISS": -3.41, "HSE06, relaxed": -2.54}, "formation_energy_eV": {"r²SCAN": 0.44, "HSE06": 0.29, "DD-PBE0": -0.2, "HISS": 0.0, "HSE06, relaxed": 0.28}, "of_which_the_images'_correction_in_r²SCAN_eV": 0.11, "to_add_for_a_free_energy_eV": {"for its H, against 0.05 bar of H₂": {"100 °C": 0.32}}}, {"charge": "−1", "searched_as": "a hydroxyl beside two trapped electrons", "starting_structures": "81, of which 14 gave electrons to the conduction band, 27 went to another place or bonding and 1 trapped their charge elsewhere in the film", "hydrogen_is": "a hydroxyl", "hydrogen": [{"nearest_O_Å": 1.01, "next_O_Å": 1.58, "between_those_O_Å": 2.58, "nearest_O's_metals": "Ga at 1.85 Å (4 O), Zn at 1.97 Å (4 O)", "Bader_charge_e": 0.63}], "trapped_electrons": {"of_the_highest_filled_level": "Zn with 2 O has 26% (and gains 0.66 e), Zn with 3 O has 20% (and gains 0.47 e)", "closest_of_those_metals": "Zn–Zn at 2.36 Å, against 3.82 in the perfect film"}, "from_the_chosen_site_Å": 2.69, "film's_change": {"furthest_move": "O by 1.19 Å", "move_over_0.5_Å": "2 O and 4 Zn", "bonds_broken": "5 Zn–O", "bonds_made": "2 Zn–O"}, "atoms_within_3.5_Å_xyz": "H 0.00 0.00 0.00; O -0.55 -0.81 -0.25; O 0.85 1.15 0.68; Zn 1.49 -0.72 1.69; Ga 0.10 -1.50 -1.83; Zn -1.62 -1.16 1.36; O 0.71 0.10 -2.52; Zn -0.59 1.50 -2.17; Zn -0.56 2.31 1.31; O -1.97 0.72 1.83; O -0.17 -1.07 2.72; O 2.75 -1.03 0.26; Ga 1.86 2.37 -0.24; O 1.26 -2.89 -1.52", "H's_wavenumbers_cm⁻¹": [2797, 1284, 1015], "trapped_electrons'_Kohn–Sham_level_eV": {"r²SCAN": -0.54, "HSE06": -1.19, "DD-PBE0": -2.23, "HISS": -1.69, "HSE06, relaxed": -1.19}, "formation_energy_eV": {"r²SCAN": 0.28, "HSE06": 0.08, "DD-PBE0": -0.37, "HISS": -0.07, "HSE06, relaxed": 0.06}, "of_which_the_images'_correction_in_r²SCAN_eV": 0.11, "relaxed_at_+1,_in_r²SCAN_at_the_lower_cutoff": {"over_the_form_given_at_+1_eV": 0.0, "film's_furthest_atom_from_its_first_place_Å": 1.07}}], "level_(+1/−1)_from_the_conduction_edge_eV": {"r²SCAN": 0.45, "HSE06": 0.23, "DD-PBE0": -0.23, "HISS": 0.01, "HSE06, relaxed": 0.22}, "that_level_with_each_form_at_−1_eV": {"searched as H⁻ on metal": {"r²SCAN": 0.53, "HSE06": 0.34, "DD-PBE0": -0.15, "HISS": 0.04, "HSE06, relaxed": 0.33}, "searched as a hydroxyl beside two trapped electrons": {"r²SCAN": 0.45, "HSE06": 0.23, "DD-PBE0": -0.23, "HISS": 0.01, "HSE06, relaxed": 0.22}}, "stable_charge_at_the_conduction_edge,_before_any_hop": {"r²SCAN": "+1", "HSE06": "+1", "DD-PBE0": "−1", "HISS": "+1", "HSE06, relaxed": "+1"}, "those_methods_agree_on_it": false, "notes": ["At charge +1, the film doesn't go back once the defect is undone, but in r²SCAN stays 0.15 eV over where it began."], "note_on_the_runs": "A run of rough relaxations has up to four, with the time of all and the steps of the longest.", "run_times": ["rough r²SCAN relaxations of a search, in our DFT code, 53 runs (156 to 157 atoms): 93 to 1,996 s each on 4 vCPUs (AMD EPYC, Intel Xeon).", "relaxations with a learned potential, and not DFT, 2 runs (157 atoms): 6 to 7 s each on one shared H100.", "r²SCAN relaxation and single point, in our DFT code, 6 runs (156 to 157 atoms): 117 to 510 s each on 8 vCPUs (AMD EPYC, Intel Xeon).", "single points in HSE06, DD-PBE0, HISS, with the search for lower states, in our DFT code, 4 runs (157 atoms): 38 to 131 s each on one H100.", "HSE06 relaxation and single point, in our DFT code, 4 runs (157 atoms): 21 to 62 s each on one H100.", "r²SCAN force constants by finite differences, in our DFT code, 3 runs (157 atoms): 229 to 443 s each on 8 vCPUs (Intel Xeon).", "the molecule H₂ in each method, in our DFT code (2 atoms): 42 s on one H200.", "rough r²SCAN relaxations of a search, in our DFT code (156 atoms): 7 s on one H200.", "r²SCAN relaxation and single point, in our DFT code (156 atoms): 11 s on one H200.", "single points in HSE06, DD-PBE0, HISS, with the search for lower states, in our DFT code (156 atoms): 33 s on one H200.", "HSE06 relaxation and single point, in our DFT code (156 atoms): 18 s on one H200.", "single points in r²SCAN, HSE06, DD-PBE0, HISS, with the search for lower states, in our DFT code (156 atoms): 92 s on one H200.", "single points in HSE06, with the search for lower states, in our DFT code (156 atoms): 30 s on one H200."]}